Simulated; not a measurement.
{"formula": "Ga2HfBr6", "space_group": "P-31m", "property": "spin–orbit splittings at the band edges", "method": {"name": "r²SCAN with spin–orbit coupling", "program": "dft", "known_error": "In our tests on 11 semiconductors with no atom heavier than tellurium, r²SCAN's split-off energies were typically 5% under the measured ones (in Carrier and Wei, arXiv:cond-mat/0403409), while its gaps are usually too narrow, and its spin splittings have had only one test against measurement (Sakano et al., arXiv:1205.3005)."}, "notes": ["The bands, and so the gap, were made self-consistent with spin–orbit coupling, with no atom moved.", "The crystal has an inversion, which with time reversal keeps every level twofold, so no band's spins are split.", "The remaining notes are on the crystal's structure and ground state.", "The gap of a halide in r²SCAN+rVV10 is typically 25 to 35% too narrow, by our tests."], "structure": {"cell": {"a": 7.384, "c": 6.207}, "sites": [["Ga", "2c", "1/3", "2/3", 0], ["Hf", "1a", 0, 0, 0], ["Br", "6k", 0.289, 0, 0.2443]], "relaxed_in": "r²SCAN+rVV10", "starting_structure": "a calculated one, made by putting other elements into a structure from the Materials Project or the Crystallography Open Database and relaxing it with the learned potential PET-OMat"}, "values": {"r²SCAN_gap_without_the_coupling_eV": 2.38, "r²SCAN_gap_with_the_coupling_eV": 2.34, "valence_top_at": "A", "conduction_bottom_at": "A", "valence_spin_splitting_meV": 0, "valence_spin_splitting_coefficient_α_eV_Å": 0, "conduction_spin_splitting_meV": 0, "conduction_spin_splitting_coefficient_α_eV_Å": 0}, "ground_state": {"method": "r²SCAN+rVV10", "program": "dft", "energy_above_hull_meV_per_atom": 54, "magnetic_order": "none"}, "notes_on_the_results": {"notes": ["Without the coupling, neither edge is a threefold level that lies clear of the other bands, so no split-off energy is given.", "The remaining notes are on the crystal's structure and ground state.", "Another structure of this formula, one from Alexandria in space group P2_1/c, lies 31 meV per atom below the crystal."]}, "run_times": {"this_property": ["r²SCAN single point, 2 runs (9 atoms): 6 s (36 k-points) and 9 s (150 k-points) on 4 vCPUs (AMD EPYC).", "r²SCAN single point with band energies, 3 runs (9 atoms, 36 k-points): from 7 s (bands at 11 k-points) to 11 s (bands at 49 k-points) on 4 vCPUs, summing to 27 s.", "r²SCAN+SOC single point with band energies (9 atoms, 36 k-points, with a search for the band edges over many further k-points): 7 s on 16 vCPUs (Intel Xeon).", "Together these used 4.7 vCPU-minutes."]}}